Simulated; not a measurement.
{"formula": "Cs4KCd3F12", "space_group": "Im-3m", "property": "relaxed structure and formation energy", "method": {"name": "r²SCAN", "program": "dft", "known_error": "On oxides and halides in our tests, it missed measured formation enthalpies by 0.07 eV per atom and volumes by 1% on average. Its competing phases and elements may have used any of our builds. Put on one zero, their energies agreed within 0.13 meV per atom in nine of ten, but about one magnetic run in fifty ended in another state."}, "notes": ["A learned potential took the relaxation's first steps, and DFT finished it. No distortion of lower symmetry was looked for, except any that an order of spins or orbitals brings, so the crystal may be unstable against one.", "The hull is built from a list of measured and predicted phases of these elements, in the same method. Most of those were relaxed by a learned potential and then loosely by DFT, which in a few left the potential's cell as it was.", "The states at the Fermi level are averaged over about 0.1 eV.", "A label such as F1 counts that element's sites, in the structure's order.", "The formation energy is relative to bcc Cs, bcc K, hcp Cd and F₂ molecules.", "Our list of phases has no other structure of this formula, so none was compared.", "Without a U, r²SCAN can turn an insulating oxide or halide with moments into a metal.", "r²SCAN can give a metal moments that are too large, or that the real one lacks, and can choose the wrong order."], "caution": "Some of these results are doubtful; see the notes after them.", "structure": {"cell": {"a": 9.111}, "sites": [["Cs", "8c", 0.25, 0.25, 0.25], ["K", "2a", 0, 0, 0], ["Cd", "6b", 0, 0.5, 0.5], ["F", "12d", 0.25, 0, 0.5], ["F", "12e", 0.2715, 0, 0]], "relaxed_in": "r²SCAN", "before_relaxation": {"source": "a calculated one from the Alexandria database", "space_group": "Im-3m", "cell": {"a": 9.291}, "sites": [["Cs", "8c", 0.25, 0.25, 0.25], ["K", "2a", 0, 0, 0], ["Cd", "6b", 0, 0.5, 0.5], ["F", "12d", 0.25, 0, 0.5], ["F", "12e", 0.2716, 0, 0]]}}, "values": {"formation_energy_eV_per_atom": -2.648, "energy_above_hull_meV_per_atom": 0, "cohesive_energy_eV_per_atom": 3.52, "band_gap_eV": 0.0, "states_at_fermi_level_per_eV_per_atom": 0.31, "unenhanced_sommerfeld_coefficient_mJ_per_K2_per_mol_of_atoms": 0.72, "density_g_per_cm3": 4.99, "volume_Å3_per_atom": 18.91, "magnetic_order": "ferromagnetic", "kind_of_order_is_decided_in_this_method": false, "net_moment_μB_per_formula_unit": 1.0, "dimensions_of_bonding": 3, "is_polar": false, "nearest_neighbours_Å": {"Cd–F": 2.08, "K–F": 2.47, "Cs–F": 3.22}, "neighbours": {"Cs": "12 F (6 at 3.22 and 6 at 3.23 Å) [CsF₁₂ cuboctahedron]", "K": "6 F at 2.47 Å [KF₆ octahedron]", "Cd": "6 F (2 at 2.08 and 4 at 2.28 Å) [CdF₆ octahedron]", "F1": "2 Cd at 2.28 Å (180° apart) and 4 Cs at 3.22 Å", "F2": "1 Cd at 2.08 Å, 1 K at 2.47 Å and 4 Cs at 3.23 Å"}, "shortest_distances_of_other_pairs_Å": {"Cs–K": 3.95, "Cs–Cd": 3.95}, "lowest_mixture_of_other_formulas": [{"formula": "CsCdF3", "space_group": "Pm-3m", "share_of_atoms": 0.5, "formation_energy_eV_per_atom": -2.729, "structure_is_from": "the Materials Project"}, {"formula": "Cs2KCdF6", "space_group": "I4/m", "share_of_atoms": 0.5, "formation_energy_eV_per_atom": -2.566, "structure_is_from": "Alexandria"}], "energy_above_that_mixture_meV_per_atom": -1}, "notes_on_the_results": {"notes": ["A rougher run with slight opposed spins ended close enough in energy to parallel spins that those may not be the lowest, so the kind of order isn't decided.", "Through its 6 F, Cd shares corners with 4 Cd (Cd–F–Cd 180°). That count leaves out Cs and K.", "The relaxed crystal is itself among the listed phases, one from Alexandria.", "Its Fermi level lies about 0.2 eV below a gap of about 5.0 eV, with 1 hole between them for every 20 atoms. A functional without exact exchange, or a high symmetry, can spread out a carrier that the real crystal traps."]}, "run_times": {"relaxation_and_ground_state": ["The learned potential PET-MAD, first guess at the structure, which DFT may not use (20 atoms): 11 s on 4 vCPUs (AMD EPYC).", "r²SCAN single point, 6 runs (20 atoms): from 13 s (4×4×4 k-mesh, light settings) to 39 s (7×7×7 k-mesh) on 4 vCPUs (Intel Xeon), summing to 2.5 min.", "r²SCAN single point, 3 runs (spin-polarised): from 8 s (40 atoms, 32 k-points, light settings) to 25 s (20 atoms, 7×7×7 k-mesh) on 16 vCPUs, summing to 43 s.", "r²SCAN relaxation (20 atoms, 5×5×5 k-mesh, spin-polarised, 5 steps): 24 s on 16 vCPUs (Intel Xeon).", "r²SCAN single point with band energies, 3 runs (20 atoms, 7×7×7 k-mesh, spin-polarised): from 11 s (bands at 7 k-points) to 64 s (bands at 39 k-points) on 16 vCPUs, summing to 1.7 min.", "Together these used 55 vCPU-minutes."]}}